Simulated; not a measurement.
{"formula": "Ti2Se9", "space_group": "P-1", "property": "spin–orbit splittings at the band edges", "method": {"name": "r²SCAN with spin–orbit coupling", "program": "dft", "known_error": "In our tests on 11 semiconductors with no atom heavier than tellurium, r²SCAN's split-off energies were typically 5% under the measured ones (in Carrier and Wei, arXiv:cond-mat/0403409), while its gaps are usually too narrow, and its spin splittings have had only one test against measurement (Sakano et al., arXiv:1205.3005)."}, "notes": ["The bands, and so the gap, were made self-consistent with spin–orbit coupling, with no atom moved.", "The crystal has an inversion, which with time reversal keeps every level twofold, so no band's spins are split.", "Coordinates of k are in the reciprocal axes of the conventional cell."], "caution": "The crystal's structure or ground state is in some doubt; see the notes after the results.", "structure": {"cell": {"a": 8.189, "b": 8.294, "c": 8.43, "alpha": 97.52, "beta": 95.21, "gamma": 91.06}, "sites": [["Ti", "2i", 0.0893, 0.1491, 0.1152], ["Ti", "2i", 0.4052, 0.3899, 0.3499], ["Se", "2i", 0.052, 0.5897, 0.7731], ["Se", "2i", 0.0812, 0.8414, 0.1611], ["Se", "2i", 0.1125, 0.281, 0.4156], ["Se", "2i", 0.1638, 0.0224, 0.8252], ["Se", "2i", 0.2258, 0.4277, 0.0881], ["Se", "2i", 0.3116, 0.6641, 0.508], ["Se", "2i", 0.4079, 0.0942, 0.1949], ["Se", "2i", 0.468, 0.3154, 0.6459], ["Se", "2i", 0.4758, 0.6923, 0.9214]], "relaxed_in": "r²SCAN+rVV10", "starting_structure": "a guess, made by putting other elements into another crystal's structure, and relaxing or resizing it with learned potentials"}, "values": {"r²SCAN_gap_without_the_coupling_eV": 0.78, "r²SCAN_gap_with_the_coupling_eV": 0.77, "valence_top_at": "near k = (0.31, 0.06, −0.36)", "conduction_bottom_at": "Γ", "valence_spin_splitting_meV": 0, "valence_spin_splitting_coefficient_α_eV_Å": 0, "conduction_spin_splitting_meV": 0, "conduction_spin_splitting_coefficient_α_eV_Å": 0}, "ground_state": {"method": "r²SCAN+rVV10", "program": "dft", "energy_above_hull_meV_per_atom": 26, "magnetic_order": "none"}, "notes_on_the_results": {"notes": ["Without the coupling, neither edge is a threefold level that lies clear of the other bands, so no split-off energy is given.", "The remaining notes are on the crystal's structure and ground state.", "At its size, the gap in r²SCAN+rVV10 is typically 20 to 40% too narrow, by our tests, and can be under half the real one."]}, "run_times": {"this_property": ["r²SCAN single point (22 atoms, 16 k-points): 36 s on 4 vCPUs (AMD EPYC).", "r²SCAN single point (22 atoms, 90 k-points): 25 s on 16 vCPUs (AMD EPYC).", "r²SCAN single point with band energies, 3 runs (22 atoms, 48 k-points): from 19 s (bands at 15 k-points) to 44 s (bands at 145 k-points) on 16 vCPUs (AMD EPYC), summing to 94 s.", "r²SCAN+SOC single point with band energies (22 atoms, 36 k-points, with a search for the band edges over many further k-points): 71 s on 16 vCPUs (AMD EPYC).", "Together these used 53 vCPU-minutes."]}}